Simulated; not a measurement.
{"formula": "VWMo", "space_group": "Amm2", "property": "Bader charges", "method": {"name": "r²SCAN, with Bader's analysis of the density", "program": "our DFT code", "known_error": "In our tests on over 100 crystals, our DFT code's and VASP's mean charges of an element differed by 0.01 e in the median, and by about 0.3 e at most, in perchlorates, where our DFT code's match a calculation with all the electrons."}, "notes": ["Sites are numbered by element in the order of the structure's list, and are given only where an element's atoms differ by 0.05 e or more.", "A Bader charge is not an oxidation state: in a salt it's usually smaller, and in an alloy it also counts how the atoms share the space.", "Our own script averages the atoms' charges, and gives any maximum of the density on a bond between two like atoms of a non-metal or metalloid to those atoms.", "Electrons between the atoms, as in an electride, count as an atom's unless the density has a maximum there.", "The values leave out spin–orbit coupling."], "caution": "The crystal's structure or ground state is in some doubt; see the notes after the results.", "values": {"mean_charges_e": {"V": 0.73, "W": -0.52, "Mo": -0.21}, "charges_of_unlike_sites_e": {"Mo1": -0.24, "Mo2": -0.18}, "mean_basin_volumes_Å3": {"V": 10.7, "W": 17.9, "Mo": 16.1}}, "structure": {"cell": {"a": 4.399, "b": 4.373, "c": 9.293}, "sites": [["V", "2a", 0, 0, 0], ["V", "2b", 0.5, 0, 0.1646], ["W", "2a", 0, 0, 0.3297], ["W", "2b", 0.5, 0, 0.4978], ["Mo", "2a", 0, 0, 0.6642], ["Mo", "2b", 0.5, 0, 0.8323]], "relaxed_in": "r²SCAN", "starting_structure": "a calculated one from the Alexandria database"}, "ground_state": {"method": "r²SCAN", "program": "our DFT code", "energy_above_hull_meV_per_atom": 10, "magnetic_order": "none"}, "notes_on_the_results": {"notes": ["The remaining notes are on the crystal's structure and ground state.", "Another structure of this formula, one from OQMD in space group I4mm, lies 10 meV per atom below the crystal."]}, "run_times": {"this_property": ["Our DFT code, r²SCAN single point with Bader charges (6 atoms, 972 k-points): 50 s on 4 vCPUs (Intel Xeon)."]}}